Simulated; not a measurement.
{"formula": "NaTaBr6", "space_group": "R-3", "property": "effective masses", "method": {"name": "r²SCAN+rVV10 without spin–orbit coupling or phonons, as the bare bands' conductivity masses, averaged over each edge's carriers at 300 K", "program": "The DFT code and BoltzTraP2 26.3.1", "known_error": "In our tests against HSE06 with spin–orbit coupling, r²SCAN's mean masses were 8% off for the electrons of 12 semiconductors and 13% off for the holes of nine, which were mostly too light."}, "notes": ["A carrier's mass is the harmonic mean over directions.", "The distance to the next band is the least at one k-point, among the states within 0.1 eV of the edge.", "Spin–orbit coupling on its heavy atoms can change the masses markedly.", "Coordinates of k are in the reciprocal axes of the conventional cell.", "The remaining notes are on the crystal's structure and ground state.", "The gap of a halide in r²SCAN+rVV10 is typically 25 to 35% too narrow, by our tests.", "With spin–orbit coupling a gap in r²SCAN+rVV10 is usually too narrow, so it needn't be nearer the real one than the gap without."], "caution": "Some of these results are doubtful; see the notes after them.", "structure": {"cell": {"a": 6.683, "c": 18.479}, "sites": [["Na", "3a", 0, 0, 0], ["Ta", "3b", 0, 0, 0.5], ["Br", "18f", 0.0246, 0.3206, 0.4222]], "relaxed_in": "r²SCAN+rVV10", "starting_structure": "a calculated one from the Alexandria database"}, "values": {"electron_mass_mₑ": 2.1, "electron_masses_by_direction_mₑ": {"in the ab plane": 1.7, "along c": 4.9}, "electron_density_of_states_mass_mₑ": 5.0, "effective_density_of_conduction_states_at_300_K_per_cm3": 2.8e+20, "conduction_bottom_at": "zone-boundary point k = (0.5, 0, 0.5)", "distance_to_the_next_conduction_band_eV": 0.1, "hole_mass_mₑ": 2.5, "hole_masses_by_direction_mₑ": {"in the ab plane": 3.9, "along c": 1.4}, "hole_density_of_states_mass_mₑ": 5.8, "effective_density_of_valence_states_at_300_K_per_cm3": 3.5e+20, "valence_top_at": "near k = (0.16, 0.06, 0)", "distance_to_the_next_valence_band_eV": 0.01}, "ground_state": {"method": "r²SCAN+rVV10", "program": "dft", "energy_above_hull_meV_per_atom": 23, "magnetic_order": "none"}, "notes_on_the_results": {"notes": ["With spin–orbit coupling the valence top is at Γ, so the holes' masses may differ from these."]}, "run_times": {"this_property": ["r²SCAN+rVV10 single point with band energies, 2 runs (8 atoms, 50 k-points): 4 s (bands at 1 k-point) and 14 s (bands at 40 k-points) on 4 vCPUs (Intel Xeon).", "r²SCAN+rVV10 single point with band energies, 5 runs (8 atoms, 50 k-points): from 4 s (bands at 134 k-points) to 18 s (bands at 320 k-points) on 16 vCPUs, summing to 55 s.", "BoltzTraP2, band interpolation and Boltzmann transport (8 atoms, 8 bands, 678 irreducible k-points): 31 s on 4 vCPUs (AMD EPYC).", "Together these used 18 vCPU-minutes."]}}